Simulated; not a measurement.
{"formula": "NaInTeSe", "space_group": "Cc", "property": "Bader charges", "method": {"name": "r²SCAN+rVV10, with Bader's analysis of the density", "program": "our DFT code", "known_error": "In our tests on over 100 crystals, our DFT code's and VASP's mean charges of an element differed by 0.01 e in the median, and by about 0.3 e at most, in perchlorates, where our DFT code's match a calculation with all the electrons."}, "notes": ["A Bader charge is not an oxidation state: in a salt it's usually smaller, and in an alloy it also counts how the atoms share the space.", "Our own script averages the atoms' charges, and gives any maximum of the density on a bond between two like atoms of a non-metal or metalloid to those atoms.", "The values leave out spin–orbit coupling.", "The remaining notes are on the crystal's structure and ground state.", "The gap in r²SCAN+rVV10 is typically 20 to 30% too narrow, by our tests.", "With spin–orbit coupling a gap in r²SCAN+rVV10 is usually too narrow, so it needn't be nearer the real one than the gap without."], "caution": "The crystal's structure or ground state is in some doubt; see the notes after the results.", "values": {"mean_charges_e": {"Na": 0.86, "In": 1.01, "Te": -0.86, "Se": -1.0}, "mean_basin_volumes_Å3": {"Na": 10.8, "In": 21.9, "Te": 50.9, "Se": 41.9}}, "structure": {"cell": {"a": 9.474, "b": 10.797, "c": 6.605, "beta": 131.98}, "sites": [["Na", "4a", 0, 0.1358, 0], ["In", "4a", -0.0093, 0.3844, 0.4117], ["Te", "4a", 0.1052, 0.1445, 0.6258], ["Se", "4a", 0.0889, 0.3975, 0.1284]], "relaxed_in": "r²SCAN+rVV10", "starting_structure": "a calculated one from the Open Quantum Materials Database"}, "ground_state": {"method": "r²SCAN+rVV10", "program": "our DFT code", "energy_above_hull_meV_per_atom": 32, "magnetic_order": "none"}, "notes_on_the_results": {"notes": ["The remaining notes are on the crystal's structure and ground state.", "The crystal's relaxation moved far from the starting structure."]}, "run_times": {"this_property": ["Our DFT code, r²SCAN+rVV10 single point with Bader charges (8 atoms, 160 k-points): 63 s on 4 vCPUs (Intel Xeon)."]}}